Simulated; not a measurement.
{"formula": "SrZn3", "space_group": "Pmmn", "property": "Bader charges", "method": {"name": "r²SCAN, with Bader's analysis of the density", "program": "our DFT code", "known_error": "In our tests on over 100 crystals, our DFT code's and VASP's mean charges of an element differed by 0.01 e in the median, and by about 0.3 e at most, in perchlorates, where our DFT code's match a calculation with all the electrons."}, "notes": ["Sites are numbered by element in the order of the structure's list, and are given only where an element's atoms differ by 0.05 e or more.", "A Bader charge is not an oxidation state: in a salt it's usually smaller, and in an alloy it also counts how the atoms share the space.", "Our own script averages the atoms' charges, and gives any maximum of the density on a bond between two like atoms of a non-metal or metalloid to those atoms.", "Electrons between the atoms, as in an electride, count as an atom's unless the density has a maximum there."], "caution": "The crystal's structure or ground state is in some doubt; see the notes after the results.", "values": {"mean_charges_e": {"Sr": 1.33, "Zn": -0.44}, "charges_of_unlike_sites_e": {"Zn1": -0.49, "Zn2": -0.42}, "mean_basin_volumes_Å3": {"Sr": 21.9, "Zn": 22.4}}, "structure": {"origin_choice": 2, "cell": {"a": 4.304, "b": 6.826, "c": 6.053}, "sites": [["Sr", "2a", 0.25, 0.25, 0.1075], ["Zn", "2b", 0.25, 0.75, 0.3409], ["Zn", "4e", 0.25, 0.0498, 0.6078]], "relaxed_in": "r²SCAN", "starting_structure": "a calculated one from the Alexandria database"}, "ground_state": {"method": "r²SCAN", "program": "our DFT code", "energy_above_hull_meV_per_atom": 14, "magnetic_order": "none"}, "notes_on_the_results": {"notes": ["The remaining notes are on the crystal's structure and ground state.", "Learned potentials relaxed some other structures of this formula and put them higher, and DFT didn't calculate them, so one may still be lower."]}, "run_times": {"this_property": ["Our DFT code, r²SCAN single point with Bader charges (8 atoms, 480 k-points): 29 s on 4 vCPUs (AMD EPYC)."]}}